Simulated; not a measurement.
{"formula": "Sc5Ru4Cd", "space_group": "P4/mmm", "property": "Mössbauer parameters", "of": {"nucleus": "99Ru"}, "method": {"name": "r²SCAN", "program": "dft", "known_error": "In our tests its isomer shifts missed 11 measured ones by 0.06 mm/s on average, of a range of 1.9."}, "notes": ["The parameters are for atoms at rest. Velocities are for the γ ray of 89.4 keV. The coupling is eQVzz, for the excited level's tabulated quadrupole moment Q of +231 mb (Stone, IAEA, INDC(NDS)-0833, 2021). A site's number counts its element's sites in the structure's order.", "The isomer shift is against Ru metal, from the density at the nucleus by a straight line that is fitted to the measured shifts of 11 sites. Four of those are complex ions, which we calculated in salts of our own choice. We haven't compared this nucleus's calculated couplings with measured ones."], "caution": "Some of these results are doubtful; see the notes after them.", "values": {"sites": {"Ru1": {"isomer_shift_mm_per_s": -0.13, "quadrupole_coupling_mm_per_s": -0.03}, "Ru2": {"isomer_shift_mm_per_s": -0.06, "quadrupole_coupling_mm_per_s": 0.27, "Vzz_1e21_V_per_m2": 3.52, "asymmetry": 0, "Vzz_axis": "along c"}}, "mean_isomer_shift_mm_per_s": -0.09}, "structure": {"cell": {"a": 3.224, "c": 16.777}, "sites": [["Sc", "1a", 0, 0, 0], ["Sc", "2g", 0, 0, 0.1878], ["Sc", "2g", 0, 0, 0.373], ["Ru", "2h", 0.5, 0.5, 0.0956], ["Ru", "2h", 0.5, 0.5, 0.2873], ["Cd", "1d", 0.5, 0.5, 0.5]], "relaxed_in": "r²SCAN", "starting_structure": "a calculated one from the Open Quantum Materials Database"}, "ground_state": {"method": "r²SCAN", "program": "dft", "energy_above_hull_meV_per_atom": 0, "magnetic_order": "none"}, "notes_on_the_results": {"notes": ["At Ru1, a coarser mesh of k-points changes the quadrupole coupling by 0.01 mm/s.", "So its gradient, in 10²¹ V/m², isn't given as a value: Vzz = −0.34 along c and η = 0.", "By Löwdin's projections, Ru1's d orbitals hold 7.63 electrons, and dxy + dx²−y² − (dxz + dyz)/2 − dz² is −0.01, with z along the axis of Vzz; Ru2's d orbitals hold 7.60 electrons, and dxy + dx²−y² − (dxz + dyz)/2 − dz² is −0.03, with z along the axis of Vzz. These counts move charge from anions to cations, so they compare only between sites with like neighbours, and to about 0.03 electron. A positive imbalance makes Vzz more positive, but uneven p orbitals, which aren't counted, often outweigh it."]}, "run_times": {"this_property": ["r²SCAN single point with electric field gradients, 2 runs (10 atoms): 13 s (1,176 k-points) and 23 s (2,352 k-points) on 16 vCPUs (Intel Xeon).", "r²SCAN single point (10 atoms, 484 k-points): 30 s on 4 vCPUs (Intel Xeon).", "Together these used 12 vCPU-minutes."]}}